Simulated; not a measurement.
{"formula": "Sc4CoAl3", "space_group": "P4/mmm", "property": "Bader charges", "method": {"name": "r²SCAN, with Bader's analysis of the density", "program": "our DFT code", "known_error": "In our tests on over 100 crystals, our DFT code's and VASP's mean charges of an element differed by 0.01 e in the median, and by about 0.3 e at most, in perchlorates, where our DFT code's match a calculation with all the electrons."}, "notes": ["Sites are numbered by element in the order of the structure's list, and are given only where an element's atoms differ by 0.05 e or more.", "A Bader charge is not an oxidation state: in a salt it's usually smaller, and in an alloy it also counts how the atoms share the space.", "Our own script averages the atoms' charges, and gives any maximum of the density on a bond between two like atoms of a non-metal or metalloid to those atoms.", "Electrons between the atoms, as in an electride, count as an atom's unless the density has a maximum there.", "The remaining notes are on the crystal's structure and ground state.", "r²SCAN can give a metal moments that are too large, or that the real one lacks, and can choose the wrong order."], "caution": "The crystal's structure or ground state is in some doubt; see the notes after the results.", "values": {"mean_charges_e": {"Sc": 1.34, "Co": -1.59, "Al": -1.25}, "charges_of_unlike_sites_e": {"Sc1": 1.39, "Sc2": 1.29, "Al1": -1.29, "Al2": -1.24}, "mean_basin_volumes_Å3": {"Sc": 12.1, "Co": 22.1, "Al": 25.5}}, "structure": {"cell": {"a": 3.28, "c": 13.658}, "sites": [["Sc", "2g", 0, 0, 0.1091], ["Sc", "2g", 0, 0, 0.3692], ["Co", "1c", 0.5, 0.5, 0], ["Al", "1d", 0.5, 0.5, 0.5], ["Al", "2h", 0.5, 0.5, 0.2392]], "relaxed_in": "r²SCAN", "starting_structure": "a calculated one from the Alexandria database"}, "ground_state": {"method": "r²SCAN", "program": "our DFT code", "energy_above_hull_meV_per_atom": 0, "magnetic_order": "ferromagnetic", "kind_of_order_is_decided_in_this_method": false}, "notes_on_the_results": {"notes": ["The remaining notes are on the crystal's structure and ground state.", "The magnetic order is undecided, since the lowest states are too close to rank with confidence."]}, "run_times": {"this_property": ["Our DFT code, r²SCAN single point with Bader charges (8 atoms, 676 k-points, spin-polarised): 50 s on 4 vCPUs (AMD EPYC)."]}}